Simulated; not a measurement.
{"formula": "BaTiO3", "space_group": "Amm2", "property": "point defect", "of": {"defect": "Nb on Ti's site"}, "method": {"name": "HSE06 supercell at one k-point, with the atoms relaxed from where r²SCAN left them after a search in PBEsol, and corrected for its size", "program": "VASP 6.6.1, with our DFT code for the band gap and the permittivities, and pydefect 0.10.1 for the correction", "known_error": "Twenty donors' levels were 0.13 eV from measured ones on average, but the eight deeper than 0.1 eV were 0.3 off and the worst 1.2; those tests had no relaxation in the hybrid."}, "notes": ["Charges from +1 to −1 were calculated, in a supercell of 60 atoms whose images lie 9.8 Å apart. There, at one mean-value k-point, away from Γ, VASP relaxed ten defect structures with PBEsol, and then, with r²SCAN, the best at each charge that the defect held. A relaxation stops, often at its first step in the second functional, once it is predicted to gain under 4 meV more in the first or 8 meV in the second, and that gain is counted. One that runs out of steps may have up to 50 meV left. The size correction (after Kumagai and Oba) uses a static permittivity taken as 22 to over 200 by axis. In our DFT code's perturbation theory with r²SCAN a polar vibration is imaginary, at 74i cm⁻¹, so the crystal has no static permittivity of its own, and that vibration is taken as real and very soft.", "Only the nearest neighbours are listed, so longer bonds may be left out.", "In such a compound of Ti, HSE06's gap may be too wide as well as too narrow, and the levels' depths err with it.", "The remaining notes are on the crystal's structure and ground state.", "The gap in r²SCAN is typically 20 to 30% too narrow, by our tests."], "caution": "Some of these results are doubtful; see the notes after them.", "structure": {"cell": {"a": 3.963, "b": 5.716, "c": 5.749}, "sites": [["Ba", "2a", 0, 0, 0], ["Ti", "2b", 0.5, 0, 0.4844], ["O", "2a", 0, 0, 0.5181], ["O", "4e", 0.5, 0.243, 0.2713]], "relaxed_in": "r²SCAN", "starting_structure": "a measured one from the Crystallography Open Database"}, "values": {"host_band_gap_eV": 3.92, "stable_charges": [1, 0], "further_charges_may_be_stable": true, "transition_levels": [{"charges": "+1/0", "above_valence_band_eV": 3.41, "below_conduction_band_eV": 0.51}], "capture_of_a_carrier": {"charge_before": 0, "captures": "hole", "zero_phonon_line_eV": 3.41, "relaxation_energy_eV": 0.84, "mean_phonon_energy_meV": 80, "huang_rhys_factor": 10.5, "classical_barrier_to_nonradiative_capture_eV": 1.95, "emission_peak_if_radiative_eV": 2.56, "emission_width_at_300_K_eV": 0.64}}, "ground_state": {"method": "r²SCAN", "program": "our DFT code", "energy_above_hull_meV_per_atom": 0, "magnetic_order": "none"}, "notes_on_the_results": {"notes": ["By its imaginary polar vibration the perfect crystal would distort at 0 K, and these numbers are for the undistorted form.", "VASP then relaxed the perfect cell and two of the defect's structures in HSE06, on the same lattice. The perfect cell's atoms moved by up to 0.03 Å, which gained 0.11 eV, and the defect's structures were given the same moves beforehand. The valence-band top is the perfect cell's highest level, moved by r²SCAN's step from its k-point to the true top. The gap of 3.92 eV is HSE06's by our DFT code on r²SCAN's structure, plus the 0.17 eV by which relaxing widened it at the cell's k-point.", "With r²SCAN, VASP also ran the states that are stable or nearly so in a larger supercell, of 130 atoms whose images lie 12.6 Å apart, but at a charge of 0, a carrier that was held in the first cell didn't stay localised there. So they all keep the first cell's energies, of which that state's is less sure than usual.", "As the Fermi level rises through the gap, the defect's charge goes from +1 to 0. (+1/0) lies 3.41 eV above the valence-band top and 0.51 eV below the conduction-band bottom. No negative state was found to be stable in the gap (but no starting structure put a second electron into the first one's distortion).", "Counting from the valence-band top, the study from r²SCAN's energies, in HSE06's gap of 3.75 eV on r²SCAN's structure, has (+1/0) at 3.61 eV. That study's energy at a charge of 0 isn't plain r²SCAN's, whose self-interaction tends to spread a carrier. The trapped electron's energy is taken from its orbital, as calculated in the same structure without that carrier. Not all of that study's levels are settled.", "At a charge of +1, it has 6 O at 1.92 to 2.13 Å, where Ti had 6 O at 1.82 to 2.25 Å. At a charge of 0, with one unpaired electron and 76% of the atoms' spin on one Ti, it has 6 O at 1.93 to 2.13 Å, where Ti had 5 O at 1.82 to 2.25 Å.", "The defect's own relaxation in HSE06 gained 0.02 eV at +1 and 0.16 eV at 0.", "At a charge of 0 the defect can capture a hole from the valence-band top, which frees 3.41 eV. The atoms then move, by 2.3 amu^½ Å in mass-weighted distance, and give 0.84 eV to phonons, so the emission peaks at 2.56 eV. Of that relaxation, 0.26 eV is the correction for the cell's size, mostly for the ions' polarisation beyond it. The motion and its forces are only those within the cell. By the forces that set off that motion, the phonons' mean energy is 80 meV, and so the Huang–Rhys factor is 10. That makes the band 0.61 eV wide at half its height in the cold, and 0.64 eV at 300 K. The two states' parabolas cross 1.9 eV up, which is the classical barrier to capture without light. Any error in HSE06's gap passes into these energies. Stiff modes rule the phonons' mean energy, so the Huang–Rhys factor is a lower bound. In our one test, HSE06 put the emission of C in GaN 0.6 eV too low.", "Where Nb has a partly filled d or f shell, its levels are less sure, since its starting structures and spins are r²SCAN's, and a hybrid too can misplace such a shell. At a charge of −1 the extra electrons spread widely from each of the search's usual starting structures that settled in PBEsol, whose conduction band lies too low. So four distorted starting structures were relaxed again at a k-point where that band lies 0.16 eV higher. None gave a settled structure with those electrons localised in the gap. A DX centre isn't ruled out."]}, "run_times": {"this_property": ["Our DFT code, r²SCAN single point, 2 runs (5 atoms): 5 s (128 k-points) and 9 s (600 k-points) on 4 vCPUs (AMD EPYC).", "Our DFT code, HSE06 single point with band energies (5 atoms, 128 k-points, bands at 1 k-point): 14 s on 16 vCPUs (AMD EPYC).", "Our DFT code, r²SCAN single point with band energies (5 atoms, 250 k-points, bands at 4 k-points): 5 s on 4 vCPUs (AMD EPYC).", "Our DFT code, r²SCAN DFPT Γ-point phonons, permittivity and Born charges with their ground state (5 atoms, 128 k-points, further k-points of its own for the field's response): 18 s on 4 vCPUs (AMD EPYC).", "pydefect, finite-size charge corrections, 20 runs: 2 to 4 s each on 4 vCPUs (AMD EPYC), summing to 51 s.", "Its runs, timed or not, include those on the perfect crystal, and the semilocal search for the defect's structures."]}}